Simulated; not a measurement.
{"formula": "NaAg2YBr6", "space_group": "R3", "property": "effective masses", "method": {"name": "r²SCAN+rVV10 without spin–orbit coupling or phonons, as the bare bands' conductivity masses, averaged over each edge's carriers at 300 K", "program": "The DFT code and BoltzTraP2 26.3.1", "known_error": "In our tests against HSE06 with spin–orbit coupling, r²SCAN's mean masses were 8% off for the electrons of 12 semiconductors and 13% off for the holes of nine, which were mostly too light."}, "notes": ["A carrier's mass is the harmonic mean over directions.", "The distance to the next band is the least at one k-point, among the states within 0.1 eV of the edge.", "Coordinates of k are in the reciprocal axes of the conventional cell.", "The remaining notes are on the crystal's structure and ground state.", "r²SCAN+rVV10 puts Cu's and Ag's filled d levels too high, so such a compound's gap is typically 1 to 2 eV too narrow, and can close."], "values": {"electron_mass_mₑ": 0.37, "electron_masses_by_direction_mₑ": {"in the ab plane": 0.36, "along c": 0.4}, "electron_density_of_states_mass_mₑ": 0.36, "effective_density_of_conduction_states_at_300_K_per_cm3": 5.4e+18, "conduction_bottom_at": "Γ", "distance_to_the_next_conduction_band_eV": 0.81, "hole_mass_mₑ": 1.6, "hole_masses_by_direction_mₑ": {"in the ab plane": 1.9, "along c": 1.1}, "hole_density_of_states_mass_mₑ": 7.4, "effective_density_of_valence_states_at_300_K_per_cm3": 5.1e+20, "valence_top_at": "zone-boundary point k = (0, 0.5, 1)", "distance_to_the_next_valence_band_eV": 0.0}, "structure": {"cell": {"a": 7.094, "c": 19.67}, "sites": [["Na", "3a", 0, 0, 0], ["Ag", "3a", 0, 0, 0.1856], ["Ag", "3a", 0, 0, 0.6908], ["Y", "3a", 0, 0, 0.5048], ["Br", "9b", 0.0025, 0.346, 0.7604], ["Br", "9b", 0.0239, 0.673, 0.2588]], "relaxed_in": "r²SCAN+rVV10", "starting_structure": "a calculated one from the Alexandria database"}, "ground_state": {"method": "r²SCAN+rVV10", "program": "dft", "energy_above_hull_meV_per_atom": 18, "magnetic_order": "none"}, "notes_on_the_results": {"notes": ["The valence band comes within 0.02 eV of its top at Γ too."]}, "run_times": {"this_property": ["r²SCAN+rVV10 single point with band energies, 2 runs (10 atoms, 50 k-points): 10 s (bands at 3 k-points) and 23 s (bands at 40 k-points) on 4 vCPUs (Intel Xeon).", "r²SCAN+rVV10 single point with band energies, 4 runs (10 atoms, 50 k-points): from 23 s (bands at 268 k-points) to 39 s (bands at 283 k-points) on 16 vCPUs (Intel Xeon), summing to 2.0 min.", "BoltzTraP2, band interpolation and Boltzmann transport (10 atoms, 3 bands, 562 irreducible k-points): 28 s on 4 vCPUs (AMD EPYC).", "Together these used 36 vCPU-minutes."]}}